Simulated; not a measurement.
{"formula": "KYbP2O7", "space_group": "P2_1/c", "property": "magnetic ordering temperature, exchange couplings and magnons", "method": {"name": "r²SCAN fit to collinear orders' energies, with a classical Monte Carlo", "program": "The DFT code and UppASD 6.0.2", "known_error": "Our tests had too few crystals with such spins to give its error."}, "notes": ["These values belong to the calculated collinear order, which may well not be the real one, and another order would have others.", "The couplings are from the energies of collinear orders, with the relaxed crystal held. 14 runs were made, in cells of up to 88 atoms. The k-meshes have 16 to 36 points.", "The Curie–Weiss temperature is much rougher than an ordering temperature, and can have the wrong sign where couplings compete.", "With the same couplings, quantum spins S would have mean-field and Curie–Weiss temperatures (S + 1)/S times as large as these classical ones.", "The remaining notes are on the crystal's structure and ground state.", "r²SCAN binds trivalent Yb too weakly, by about 0.6 eV for each Yb atom beyond its usual error, and divalent YbCl₂ by 0.4, in our tests against measurement. It also puts Yb's filled 4f levels too high, which narrows the gap of a compound of divalent Yb or closes it.", "Beside the open 4f shell of trivalent Ce, Eu or Yb, the gap in r²SCAN usually opens at the 4f levels, and was 4 to 8 times too narrow in our tests on five oxides.", "With spin–orbit coupling a gap in r²SCAN is usually too narrow, so it needn't be nearer the real one than the gap without.", "r²SCAN can choose the wrong magnetic order, or give one to a crystal that really has none."], "caution": "Some of these results are doubtful; see the notes after them.", "structure": {"cell": {"a": 7.543, "b": 10.844, "c": 8.601, "beta": 107.43}, "sites": [["K", "4e", 0.1715, 0.1792, 0.0686], ["Yb", "4e", 0.2323, 0.5951, 0.2532], ["P", "4e", 0.131, 0.6028, 0.8139], ["P", "4e", 0.4461, 0.6437, 0.6939], ["O", "4e", 0.0124, -0.0017, 0.2099], ["O", "4e", 0.0717, 0.7298, 0.74], ["O", "4e", 0.1344, 0.5962, 0.9893], ["O", "4e", 0.3337, 0.6132, 0.5207], ["O", "4e", 0.3404, 0.5775, 0.8104], ["O", "4e", 0.3612, 0.087, 0.7572], ["O", "4e", 0.4581, 0.7197, 0.2358]], "relaxed_in": "r²SCAN", "starting_structure": "a measured one from the Crystallography Open Database"}, "values": {"curie_temperature_K": null}, "ground_state": {"method": "r²SCAN", "program": "dft", "energy_above_hull_meV_per_atom": 0, "magnetic_order": "ferromagnetic", "kind_of_order_is_decided_in_this_method": false}, "notes_on_the_results": {"notes": ["Because of the f moments of Yb, none of the figures below is given as a value.", "They are fitted to E = −Σ J e·e over pairs of unit vectors, so a positive J favours parallel spins. There are 7 couplings, out to 7.1 Å, which take in those of longer bonds. Of the couplings, 2 are too small to tell from none, and taken as none. The fit misses the energies by 0.00 meV per spin, where those energies span 0.08 meV per spin. The spins are Yb 1.0 μB, by the orders' net moments. Spin–orbit coupling is left out, and the functional describes the f moments of Yb badly, so what follows may be far from the truth. One of the orders lies 0.06 meV per spin below the calculated order.", "The chief couplings in meV, each with the first atom's number of such neighbours: Yb–Yb −0.03 (1 at 5.13 Å), +0.02 (1 at 5.32 Å), −0.02 (2 at 5.46 Å), +0.01 (2 at 6.45 Å), 0.00 (2 at 6.77 Å).", "All of one atom's couplings add up to: Yb −0.01 meV.", "Cooled in UppASD, the model ends in another collinear order, 0.06 meV per spin below this order. In that state the Yb–Yb pairs at 5.13 Å that are parallel in this order have a mean cosine of −1.00, and the Yb–Yb pairs at 5.46 Å that are parallel in this order have a mean cosine of −1.00.", "In a classical Monte Carlo (UppASD) the cooled state orders at 0.26 K, against 0.40 K in mean field. That state isn't the collinear order that was calculated. The Curie–Weiss temperature is −0.03 K for these classical spins.", "The remaining notes are on the crystal's structure and ground state.", "The magnetic order is undecided, since the lowest states are too close to rank with confidence.", "The gap depends on the order: in r²SCAN and on the same k-points, another state, with opposed spins and no net moment, has a gap that is 0.07 eV wider.", "The ground state's band edges weren't searched for again with spin–orbit coupling, so its gap with that may be too wide."]}, "run_times": {"this_property": ["r²SCAN single point, 14 runs (spin-polarised): from 37 s (44 atoms, 36 k-points) to 86 s (88 atoms, 16 k-points) on 16 vCPUs (AMD EPYC), summing to 15 min.", "UppASD, classical Heisenberg Monte Carlo temperature scan with the model's ground state (4 spins and 16 couplings per cell, supercells of some thousands of spins): 26 s on 16 vCPUs (AMD EPYC).", "Together these used 4.1 vCPU-hours."]}}